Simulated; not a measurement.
{"formula": "Sr4BiTe3", "space_group": "Pm-3m", "property": "band gap", "method": {"name": "HSE06, without phonons or spin–orbit coupling", "program": "dft", "known_error": "In our tests HSE06 left no gap in two magnets that are measured to have one of about 1 eV or more."}, "notes": ["The calculation keeps the crystal's symmetry, so it could miss a gap that needs orbitals or charges to order, or atoms to pair."], "caution": "The crystal's structure or ground state is in some doubt; see the notes after the results.", "values": {"band_gap_eV": 0.0}, "structure": {"cell": {"a": 6.694}, "sites": [["Sr", "1a", 0, 0, 0], ["Sr", "3c", 0, 0.5, 0.5], ["Bi", "1b", 0.5, 0.5, 0.5], ["Te", "3d", 0.5, 0, 0]], "relaxed_in": "r²SCAN+rVV10", "starting_structure": "a calculated one from the Alexandria database"}, "ground_state": {"method": "r²SCAN+rVV10", "program": "dft", "energy_above_hull_meV_per_atom": 105, "band_gap_eV": 0.0, "band_gap_with_spin_orbit_eV": 0.0, "magnetic_order": "ferromagnetic", "kind_of_order_is_decided_in_this_method": false}, "notes_on_the_results": {"notes": ["Neither spin has a gap at the Fermi level in HSE06.", "The remaining notes are on the crystal's structure and ground state.", "The magnetic order is undecided, since the lowest states are too close to rank with confidence. DFT often gives a metal weak moments that the real one lacks, so this one's may not be real.", "Spin–orbit coupling takes the ground state's density of states at the Fermi level from 0.55 to 0.36 per eV per atom. So large a change may come from a sharp peak, and is then unreliable."]}, "run_times": {"this_property": ["HSE06 single point with band energies (8 atoms, 54 k-points, bands at 4 k-points, spin-polarised): 29 s on 16 vCPUs (AMD EPYC)."]}}